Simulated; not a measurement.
{"subject": "Diffusion of one Co adatom on two layers of pseudomorphic Ir on Rh(111)", "series": ["Adatoms on two layers of pseudomorphic Ir on Rh(111), in which the adatom changes", "Co adatoms on Rh(111), with a pseudomorphic cap beneath them, in which the cap changes"], "substrate": "The cell has Ir₃₂Rh₄₈ and one adatom, in 10.69 × 10.69 Å at 60°, and is 24.1 Å high. It was cut from the fcc crystal (a = 3.780 Å in PBEsol), with close-packed rows along x, and its lowest 32 atoms are held. The added element's arrangement is a chosen model, begun on the sites that continue the metal's own stacking, and wasn't compared with others, such as mixed, clustered or misfitted ones. The clean slab was relaxed in each semilocal method, also from one random shake, which found nothing lower by over 0.02 eV. No other reconstruction was tried, whatever the real face does.", "method": {"PBEsol": "Plane-wave PAW in the DFT code, with a cutoff of 420 eV (the middle of a smooth one), 3 × 3 k-points centred on Γ, Gaussian smearing of 0.15 eV extrapolated to zero, and a dipole correction. Spin is collinear, with a free moment. Each site and saddle is converged to 0.03 eV/Å on DFT's own forces, and each saddle's DFT curvature along its path is negative or nearly zero, unless a doubt says otherwise. Forces had an SCF tolerance of 1e-6 eV an atom, which is looser than the default. Each energy had the default, and the program's search for lower electronic states. In a magnetic slab that search keeps the order of the slab's moments.", "r²SCAN+rVV10": "Converged in the same way at its own lattice constant (+0.2%), with a cutoff of 570 eV. Its points began at PBEsol's, and it had no search of its own for other sites or paths.", "RPBE": "Converged in the same way at its own lattice constant (+1.9%), with a cutoff of 420 eV. Its points began at PBEsol's, and it had no search of its own for other sites or paths.", "search": "The learned potential PET-OMat-S v1.0.0, corrected to this case's 11 PBEsol points, proposed the structures. From 6 unlike places it found 2 sites and traced 2 paths between sites, and 4 exchanges with one surface atom, of which DFT followed the lowest if it came within about 0.6 eV of the hops. Every energy here is DFT's, but which sites a saddle joins, and the stability of each point in other directions, rest on that corrected potential. An exchange that DFT didn't follow can still end far below the adatom's lowest site.", "left_out": "The energies have no zero-point or thermal part, and no spin–orbit coupling. The cell is neutral, and the surface has no defects but those named."}, "known_errors": ["No measurement on a strained, capped, alloyed or partly covered metal was compared. Against 87 measured barriers on flat faces, mostly of metals, r²SCAN+rVV10's median error is 26% (0.08 eV), more often too high than too low, which misses our mark of 20%. Between cases that share an adatom or a substrate and differ by over 0.1 eV, it has the right order in 169 of 186 pairs, with a mean error of 47% of the mean difference. The measurements have errors too, and those of different laboratories sometimes differ severalfold. On the 67 that all three have, the median errors are 25% in r²SCAN+rVV10, 26% in PBEsol and 19% in RPBE.", "Against 26 measured adsorption energies of metal atoms, nearly all on metals, r²SCAN+rVV10's median error is 26% (0.53 eV; always guessing the measured median gives 15%), and it binds too strongly in 21. That misses our mark of 10%.", "A harder search from other starts, begun on another potential, was made for 24 random cases of this sort. It changed none of 31 barriers by over 0.03 eV, and 2 more had a value in only one of the searches. Rearranged structures are only met by chance, and it met one over 0.1 eV below the usual search's lowest in 1 of those cases. In one its lowest site was 1.6 eV (20%) higher.", "In 15 random cases on flat metals, two more layers with a finer k-mesh and more vacuum changed barriers by a mean of 0.01 eV (2% of their mean size) and at most 0.03 eV, and adsorption energies by a mean of 0.04 eV (1% or less of their mean size) and at most 0.14 eV. In 1 case the larger cell gave no barrier. In one more the two cells' lowest sites were unlike structures, 2.8 eV apart.", "In 11 random cases on flat metals, a wider cell changed barriers by a mean of 0.01 eV (3% of their mean size) and at most 0.07 eV, and adsorption energies by a mean of 0.04 eV (1% of their mean size) and at most 0.11 eV. In one more the two cells' lowest sites were unlike structures, 1.1 eV apart."], "meanings": "An adsorption energy is from the clean slab and the free atom, and is negative where the atom binds. A barrier for hopping is the highest saddle on the lowest route that was found from the adatom's lowest site to a copy of it, less that site's energy. A structure counts as rearranged, and not as a site, if an atom of the slab has left its place, or if the adatom lies over 2 Å below where it would touch the slab from above (by covalent radii).", "doubts": ["Some of these results are doubtful; see the notes after them."], "energies_eV": {"barrier for hopping, in the easiest direction": {"PBEsol": 0.263, "r²SCAN+rVV10": 0.193, "RPBE": 0.209}, "adsorption energy": {"PBEsol": -4.685, "r²SCAN+rVV10": -4.143, "RPBE": -3.525}}, "agreement_between_methods": ["The barrier for hopping spans 0.070 eV among these 3 methods, or 32% of their mean size.", "The adsorption energy spans 1.160 eV among these 3 methods, or 28% of their mean size.", "They agree on the sign of each energy that more than one of them gives."], "rates_per_second": {"about": "At 25, 100, 250 and 400 °C, for crossing one copy of that saddle from the site that its barrier counts from, by transition-state theory with no tunnelling or recrossing. Every method takes PBEsol's prefactors, which treat the adatom alone, on a held slab, as a quantum harmonic oscillator. The prefactors haven't been checked against measurements, and an error of 0.1 eV in a barrier changes a rate 49-fold at 25 °C and 5.6-fold at 400 °C.", "hopping, in the easiest direction": {"prefactor": "3.2e12, 3.2e12, 3.2e12, 3.2e12 (from vibrations of 3.9, 3.9 and 7.3 THz at the site, and 4.7 and 7.4 THz across the saddle)", "PBEsol": "1.2e8, 9.1e8, 9.4e9, 3.5e10", "r²SCAN+rVV10": "1.8e9, 8.0e9, 4.5e10, 1.2e11", "RPBE": "9.5e8, 4.9e9, 3.1e10, 8.8e10", "fastest_over_slowest": "15, 8.8, 4.7, 3.3"}}, "routes_in_PBEsol": {"barrier for hopping, in the easiest direction": "Routes of this height span the whole plane. On the corrected potential one of them has 2 moves, of 1.5 and 1.5 Å, and advances by (-1.3, 2.3) Å."}, "sites_and_saddles_in_PBEsol": {"lowest site": {"place": "an hcp hollow (above an atom of the second layer)", "nearest_neighbours_A": "3 Ir at 2.36", "height_over_the_clean_slab's_outermost_atom_A": 1.78, "most_displaced_atom_of_the_slab": "Ir, by 0.08 Å", "adatom's_Bader_charge_e": 0.38, "adatom's_Hirshfeld_moment_muB": 1.96, "cell's_moment_muB": 2.73, "change_in_the_work_function_eV": -0.63, "atoms_around_the_adatom_A": "Co 0.00 0.00 0.00; Ir 1.39 0.80 -1.73; Ir 0.00 -1.61 -1.73; Ir -1.39 0.80 -1.73; Ir 2.69 -1.55 -1.78; Ir 0.00 3.10 -1.78; Ir -2.69 -1.55 -1.78; Ir 0.00 0.00 -3.94"}, "saddle of the hop": {"energy_over_the_lowest_site_eV": 0.263, "place": "a bridge", "nearest_neighbours_A": "2 Ir at 2.31", "height_over_the_clean_slab's_outermost_atom_A": 1.84, "most_displaced_atom_of_the_slab": "Ir, by 0.08 Å", "adatom's_Bader_charge_e": 0.39, "adatom's_Hirshfeld_moment_muB": 1.98, "cell's_moment_muB": 2.59, "change_in_the_work_function_eV": -0.68, "adatom's_rough_share_of_the_motion_along_the_path": 0.96, "atoms_around_the_adatom_A": "Co 0.00 0.00 0.00; Ir 0.73 -1.21 -1.82; Ir -0.69 1.24 -1.82; Ir -1.96 -1.13 -1.79; Ir 2.02 1.17 -1.80; Ir -3.33 1.18 -1.84; Ir -0.64 -3.48 -1.84; Ir 3.39 -1.15 -1.85; Ir 0.70 3.51 -1.85; Ir 0.70 0.40 -4.02"}, "other site 1": {"energy_over_the_lowest_site_eV": 0.081, "place": "an fcc hollow (above no atom of the second layer)", "nearest_neighbours_A": "3 Ir at 2.37", "height_over_the_clean_slab's_outermost_atom_A": 1.82, "most_displaced_atom_of_the_slab": "Ir, by 0.08 Å", "adatom's_Bader_charge_e": 0.38, "adatom's_Hirshfeld_moment_muB": 1.9, "cell's_moment_muB": 2.6, "change_in_the_work_function_eV": -0.64, "atoms_around_the_adatom_A": "Co 0.00 0.00 0.00; Ir 0.00 1.59 -1.76; Ir 1.38 -0.80 -1.76; Ir -1.38 -0.80 -1.76; Ir 2.69 1.55 -1.81; Ir -2.69 1.55 -1.81; Ir 0.00 -3.10 -1.81"}}, "clean_surface": {"work_function_eV": {"PBEsol": 5.63, "r²SCAN+rVV10": 5.64, "RPBE": 5.35}, "top_layer's_d_band_centre_from_the_Fermi_level_eV": {"PBEsol": {"Ir": -2.35}}, "largest_Hirshfeld_moment_of_an_atom_muB": {"PBEsol": 0.0, "r²SCAN+rVV10": 0.39, "RPBE": 0.0}}, "free_atom": {"moment_muB": {"PBEsol": 3.0, "r²SCAN+rVV10": 3.0, "RPBE": 3.0}}, "notes_on_the_results": {"doubts": ["For the lowest site, saddle of the hop, other site 1 and clean slab, the program warned in r²SCAN+rVV10 that it couldn't confirm the electronic state as the lowest.", "The clean slab is magnetic in r²SCAN+rVV10 (up to 0.39 μB on an atom), but not in PBEsol and RPBE. That magnetism may be an error of the functional, which its values then carry."]}, "run_times": ["r²SCAN+rVV10 relaxation of a bulk metal in the DFT code (1 atoms): 9 s on 8 vCPUs (AMD EPYC).", "r²SCAN+rVV10 relaxation of a clean slab (80 atoms): 1,915 s on 16 vCPUs (AMD EPYC).", "PBEsol relaxation of a bulk metal in the DFT code (1 atoms): 8 s on 8 vCPUs (AMD EPYC).", "PBEsol relaxation of a clean slab, 2 runs (80 atoms): 46 to 358 s each on 16 vCPUs (AMD EPYC, Intel Xeon).", "search for sites and paths on the learned potential PET-OMat-S v1.0.0 (81 atoms): 98 s on 8 vCPUs (AMD EPYC).", "PBEsol single points that steer the search in the DFT code, 2 runs (81 atoms): 210 to 332 s each on 16 vCPUs (Intel Xeon).", "search for sites and paths on the learned potential PET-OMat-S v1.0.0, corrected to the DFT points so far, 3 runs (81 atoms): 92 to 217 s each on 8 vCPUs (AMD EPYC).", "PBEsol points that settle a minimum, and its search for lower states, in the DFT code, 2 runs (81 atoms): 396 to 523 s each on 16 vCPUs (Intel Xeon).", "PBEsol points that settle a saddle, and its search for lower states, in the DFT code (81 atoms): 411 s on 16 vCPUs (AMD EPYC).", "PBEsol single point of a clean slab, with the search for lower states, in the DFT code (80 atoms): 553 s on 16 vCPUs (Intel Xeon).", "PBEsol states of a free atom in the DFT code (1 atoms): 26 s on 8 vCPUs (AMD EPYC).", "PBEsol single points for the adatom's vibrations in the DFT code, 2 runs (81 atoms): 583 to 1,227 s each on 16 vCPUs (AMD EPYC 9755, Intel Xeon Platinum 8259CL).", "r²SCAN+rVV10 single point of a clean slab, with the search for lower states, in the DFT code (80 atoms): 1,744 s on 16 vCPUs (AMD EPYC).", "r²SCAN+rVV10 states of a free atom in the DFT code (1 atoms): 275 s on 8 vCPUs (AMD EPYC).", "r²SCAN+rVV10 points that settle a minimum, and its search for lower states, in the DFT code, 2 runs (81 atoms): 1,979 to 6,146 s each on 16 vCPUs (Intel Xeon).", "r²SCAN+rVV10 points that settle a saddle, and its search for lower states, in the DFT code (81 atoms): 4,862 s on 16 vCPUs (Intel Xeon).", "RPBE relaxation of a bulk metal in the DFT code (1 atoms): 8 s on 8 vCPUs (AMD EPYC).", "RPBE relaxation of a clean slab, 2 runs (80 atoms): 90 to 567 s each on 16 vCPUs (AMD EPYC).", "RPBE single point of a clean slab, with the search for lower states, in the DFT code (80 atoms): 728 s on 16 vCPUs (Intel Xeon).", "RPBE states of a free atom in the DFT code (1 atoms): 30 s on 8 vCPUs (AMD EPYC).", "RPBE points that settle a minimum, and its search for lower states, in the DFT code, 2 runs (81 atoms): 548 to 896 s each on 16 vCPUs (Intel Xeon).", "RPBE points that settle a saddle, and its search for lower states, in the DFT code (81 atoms): 556 s on 16 vCPUs (AMD EPYC)."]}